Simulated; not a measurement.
{"formula": "SrCa3Hf4O12", "space_group": "Pm", "property": "point defect", "of": {"defect": "Li on Sr's site"}, "method": {"name": "DD-RSH-CAM supercell at one k-point, with the atoms held where r²SCAN left them after a search in PBEsol, and corrected for its size", "program": "VASP 6.6.1, with our DFT code for the band gap and the permittivities, and pydefect 0.10.1 for the correction", "known_error": "Four deep acceptors' levels were 0.4 to 1.2 eV deeper than measured."}, "notes": ["Charges from +3 to −1 were calculated, in a supercell of 80 atoms whose images lie 11.2 Å apart. There, at one mean-value k-point, away from Γ, VASP relaxed 16 defect structures with PBEsol, and then, with r²SCAN, the best at each charge that the defect held. A relaxation stops, often at its first step in the second functional, once it is predicted to gain under 4 meV more in the first or 8 meV in the second, and that gain is counted. One that runs out of steps may have up to 50 meV left. The size correction (after Kumagai and Oba) uses a static permittivity of 24 to 37 by axis.", "This Li has no valence electron left to give once the defect's charge is −1, so at +1 the further holes are on the host's atoms. Only the nearest neighbours are listed, so longer bonds may be left out.", "The remaining notes are on the crystal's structure and ground state.", "The gap in r²SCAN is typically 20 to 30% too narrow, by our tests."], "caution": "Some of these results are doubtful; see the notes after them.", "values": {"host_band_gap_eV": 7.51, "stable_charges": null, "transition_levels": [{"charges": "+1/0", "above_valence_band_eV": null, "below_conduction_band_eV": null}, {"charges": "0/-1", "above_valence_band_eV": 1.79, "below_conduction_band_eV": 5.73}]}, "structure": {"cell": {"a": 5.61, "b": 8.022, "c": 5.752, "beta": 89.91}, "sites": [["Sr", "1a", -0.0015, 0, -0.0039], ["Ca", "1a", 0.4754, 0, 0.5063], ["Ca", "1b", 0.4986, 0.5, 0.415], ["Ca", "1b", 0.9782, 0.5, 0.9064], ["Hf", "2c", 0.4884, 0.2531, 0.9591], ["Hf", "2c", 0.9896, 0.2522, 0.4565], ["O", "1a", 0.5664, 0, 0.9201], ["O", "1a", 0.8894, 0, 0.4405], ["O", "1b", 0.0891, 0.5, 0.4894], ["O", "1b", 0.3858, 0.5, 1.0015], ["O", "2c", 0.1965, 0.2093, 0.7491], ["O", "2c", 0.2914, 0.1982, 0.2582], ["O", "2c", 0.6947, 0.3063, 0.6648], ["O", "2c", 0.7904, 0.3024, 0.1591]], "relaxed_in": "r²SCAN", "starting_structure": "a calculated one from the Materials Project"}, "ground_state": {"method": "r²SCAN", "program": "our DFT code", "energy_above_hull_meV_per_atom": 8, "magnetic_order": "none"}, "notes_on_the_results": {"notes": ["VASP then ran DD-RSH-CAM on three of the defect's structures and on the perfect cell, with the atoms held. Those are the states that were stable in r²SCAN or might become so, and the hybrid hasn't tested any other charge. The valence-band top is the perfect cell's highest level, moved by r²SCAN's step from its k-point to the true top, and the gap of 7.5 eV is DD-RSH-CAM's by our DFT code. These values leave out spin–orbit coupling, which narrows the ground state's gap by 0.08 eV. DD-RSH-CAM's share of exact exchange falls from 100% at short range to 24% at long range, which is the inverse of the crystal's electronic permittivity, and is half way between at 0.3 Å. Where a band edge is made of d levels whose shell isn't full, DD-RSH-CAM's gap can be far too wide: by 1 to 3 eV in the monoxides from MnO to NiO (Liu et al., 2020, J. Phys.: Condens. Matter 32, 015502). In our tests it is 0.7 eV too wide in TiO₂, whose shell is empty, and in LiCoO₂, whose cobalt has no moment, it is 6.5 eV where HSE06 gives 4.2.", "The level (0/−1) lies 1.79 eV above the valence-band top and 5.73 eV below the conduction-band bottom.", "At a charge of −1, it has 4 O at 2.06 to 2.29 Å, where Sr had 8 O at 2.46 to 2.85 Å (of which 5 O are now 3.33 to 3.62 Å away), and lies 0.9 Å off the site. At a charge of 0, with one unpaired electron and 81% of the atoms' spin on one O, it has 4 O at 2.06 to 2.24 Å, where Sr had 8 O at 2.46 to 2.85 Å (of which 5 O are now 3.35 to 3.60 Å away), and lies 1.0 Å off the site. At a charge of +1, it has 4 O at 1.95 to 2.95 Å, where Sr had 8 O at 2.46 to 2.85 Å (of which 4 O are now 3.20 to 3.61 Å away), and lies 0.7 Å off the site, and one O atom has moved 1.5 Å off its site, and two O have formed a bond of 1.52 Å.", "At a charge of +1, DD-RSH-CAM leaves a force of 1.1 eV/Å, net of any in the perfect cell, on an atom, so that state might gain up to some tenths of an eV by relaxing. With self-interaction taken out, the study in r²SCAN traps a hole 0.91 eV from the valence-band top, at a charge of 0. Methods can differ by half an eV or more on such a carrier, even on one structure.", "These further numbers aren't settled. In r²SCAN, a state at a charge of +2 lies 0.49 eV below the two that cross at (+1/0). That study leaves it out, since it can't put a further, loosely held hole on the same footing as the trapped first one, and the hybrid hasn't tested that charge. That leaves the list of stable charges and the level (+1/0) unsettled.", "In the study in r²SCAN, the last hole at a charge of +1 is bound hardly more deeply, if at all, than one that traps itself in the perfect crystal, which gains 0.72 eV with its self-interaction avoided. So it may belong or pass to the host, and that charge may not be stable.", "With two or more holes, this defect may have a lower structure than the search found, since two O atoms can then bond, and not every pair was tried. So the values that this is likeliest to change aren't given, and the others are for the structures that were found."]}, "run_times": {"this_property": ["Our DFT code, r²SCAN DFPT permittivity and Born charges with their ground state (20 atoms, 36 k-points, further k-points of its own for the field's response): 36 s on 16 vCPUs (Intel Xeon).", "Our DFT code, RPA@r²SCAN dielectric matrix at one q-point with its ground state (20 atoms, 2 k-points, 1,080 empty bands, 150 eV screening cutoff): 28 s on 16 vCPUs (Intel Xeon).", "Our DFT code, DD-RSH-CAM single point (20 atoms, 24 k-points): 2.3 min on 16 vCPUs (Intel Xeon).", "Our DFT code, DD-RSH-CAM's screened stand-in single point with band energies (20 atoms, 24 k-points, bands at 1 k-point): 1.7 min on 16 vCPUs (Intel Xeon).", "Our DFT code, r²SCAN single point (20 atoms, 36 k-points): 23 s on 4 vCPUs (Intel Xeon).", "Our DFT code, HSE06 single point with band energies (20 atoms, 24 k-points, bands at 1 k-point): 90 s on 16 vCPUs (Intel Xeon).", "Our DFT code, r²SCAN single point with band energies (20 atoms, 84 k-points, bands at 4 k-points): 39 s on 4 vCPUs (Intel Xeon).", "Our DFT code, r²SCAN DFPT Γ-point phonons, permittivity and Born charges with their ground state (20 atoms, 36 k-points, further k-points of its own for the field's response): 93 s on 16 vCPUs (AMD EPYC).", "pydefect, finite-size charge corrections, 28 runs: 2 to 3 s each on 4 vCPUs, summing to 62 s.", "Its runs, timed or not, include those on the perfect crystal, and the semilocal search for the defect's structures."]}}